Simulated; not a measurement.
{"formula": "C13H16O2", "space_group": "P-1", "property": "band gap", "method": {"name": "HSE06, without phonons or spin–orbit coupling, but for the values that name the coupling", "program": "dft", "known_error": ""}, "notes": ["HSE06's band edges were sought on its k-mesh, at points where the ground state's bands lie at or near their edges, and where its own levels pointed to a narrower gap. So a place that symmetry doesn't fix is usually taken from those bands, and is only rough.", "Coordinates of k are in the reciprocal axes of the conventional cell."], "values": {"band_gap_eV": 3.69, "gap_type": "indirect", "valence_top_at": "zone-boundary point k = (0, 0.5, 0)", "conduction_bottom_at": "near k = (0.47, 0.44, 0.7)", "least_direct_gap_eV": 3.81, "least_direct_gap_at": "near k = (0.04, −0.39, 0)", "band_gap_with_spin_orbit_eV": 3.69}, "structure": {"cell": {"a": 5.766, "b": 7.526, "c": 11.662, "alpha": 79.23, "beta": 81.88, "gamma": 89.39}, "sites": [["C", "2i", 0.0688, 0.2187, 0.3437], ["C", "2i", 0.0651, 0.8042, 0.8333], ["C", "2i", 0.0862, 0.1192, 0.259], ["C", "2i", 0.0837, 0.7282, 0.0296], ["C", "2i", 0.1037, 0.6378, 0.6803], ["C", "2i", 0.187, 0.6498, 0.7803], ["C", "2i", 0.2198, 0.4955, 0.6199], ["C", "2i", 0.2255, 0.1545, 0.4339], ["C", "2i", 0.2449, 0.963, 0.2769], ["C", "2i", 0.2824, 0.8632, 0.9701], ["C", "2i", 0.3511, 0.9912, 0.3881], ["C", "2i", 0.3806, 0.522, 0.8063], ["C", "2i", 0.3862, 0.406, 0.7079], ["H", "2i", -0.012, 0.7664, 0.1086], ["H", "2i", 0.0952, 0.3978, 0.6031], ["H", "2i", 0.1287, 0.1148, 0.5229], ["H", "2i", 0.1457, 0.5896, 0.0502], ["H", "2i", 0.1478, 0.834, 0.2916], ["H", "2i", 0.29, 0.9778, 0.0143], ["H", "2i", 0.316, 0.5544, 0.5332], ["H", "2i", 0.3308, 0.8698, 0.4567], ["H", "2i", 0.3507, 0.2601, 0.4393], ["H", "2i", 0.3269, 0.2677, 0.7465], ["H", "2i", 0.3507, 0.4382, 0.8947], ["H", "2i", 0.3822, 0.9606, 0.2025], ["H", "2i", 0.453, 0.7977, 0.962], ["H", "2i", 0.4356, 0.6031, 0.3366], ["H", "2i", 0.453, 0.4046, 0.1999], ["H", "2i", 0.4613, 0.9804, 0.6359], ["O", "2i", 0.075, 0.2578, 0.0559], ["O", "2i", 0.2197, 0.9336, 0.8556]], "relaxed_in": "r²SCAN+rVV10", "starting_structure": "a measured one from the Crystallography Open Database"}, "ground_state": {"method": "r²SCAN+rVV10", "program": "dft", "energy_above_hull_meV_per_atom": 210, "band_gap_eV": 2.76, "magnetic_order": "none"}, "notes_on_the_results": {"notes": ["Spin–orbit coupling doesn't change the gap in r²SCAN on this structure, and so is taken not to change HSE06's.", "The remaining notes are on the crystal's structure and ground state.", "Its volume ends 5% smaller than in the measured structure from which it began. The calculation leaves out thermal and zero-point expansion."]}, "run_times": {"this_property": ["HSE06 single point with band energies (62 atoms, 24 k-points, bands at 6 k-points): 19 s on 32 vCPUs (AMD EPYC).", "r²SCAN single point, 2 runs (62 atoms): 8 s (24 k-points) and 14 s (90 k-points) on 16 vCPUs.", "r²SCAN single point with band energies, 3 runs (62 atoms, 24 k-points): from 7 s (bands at 15 k-points) to 27 s (bands at 107 k-points) on 16 vCPUs (AMD EPYC), summing to 43 s.", "r²SCAN+SOC single point with band energies (62 atoms, 24 k-points, with a search for the band edges over many further k-points): 18 s on 16 vCPUs (AMD EPYC).", "Together these used 32 vCPU-minutes.", "Of these, the runs added for a study of the band edges with spin–orbit coupling (methods run: r²SCAN, r²SCAN+SOC) used 22 vCPU-minutes.", "A calculation may also rest on runs that weren't added for it."]}}